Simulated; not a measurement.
{"material": "amorphous SiO₂/largely crystalline HfO₂ with an oxide layer of Eu", "family": "dipole layers between amorphous silica and largely crystalline hafnia", "design": {"dopant": "Eu", "codopant": null, "share": 50}, "added_cations_1e14_per_cm2": {"Eu": 7.26}, "method": "Learned potentials made this structure. NEP89 quenched the two films, and PET-MAD relaxed them, and then, with every mass set to 25 u, melted the middle of the stack at 5000 K, held it at 3200 K for 4.5 ps, cooled it to 1400 K in 9 ps and then to 100 K, and relaxed it. r²SCAN in VASP at 420 eV (PAW, Γ point, dipole correction) then relaxed it for up to 12 steps, towards 0.12 eV/Å. Atoms tagged 0 stayed where the potentials put them, and those tagged 2 moved as one body. A threshold shift is the vacuum step of a blank, which is the same stack with a layer of HfO₂, less this stack's. The learned potential is poor for open 4f shells, so it melted Y in place of Eu, and only the DFT relaxation tells the two apart. There Eu is trivalent, with its 4f electrons held in the core, so their levels are left out of the gap. Our DFT code has no PAW file of Eu, Gd or Yb with 4f in the core, so VASP calculated these cells. The undoped ones are our DFT code's.", "check_against_measurements": "This method missed its check: for six elements, differences between mean shifts were 0.32 V off, where 0.25 was allowed and predicting no change gives 0.44. That supports a large change's direction, and not its size. The other quantities are unchecked. No measured shift was compared for Eu.", "limits": "There is no silicon channel, gate metal or fixed charge, and the layer was put at the interface by hand. The potentials have no explicit long-range electrostatics. PET-MAD's energies favour large dipoles more than r²SCAN's do, so it probably exaggerates differences between layers. The slab's free faces can set its gap. The melt's height is fixed by an assumed volume for each oxide, which the added thickness mostly repeats.", "note": "This is one small glass. Its step scatters from glass to glass by 0.6 to 1.2 V, depending on the layer, so only the mean of many is a prediction. A state's shares are of its weight inside VASP's PAW spheres, and another division would give other shares.", "zero_of_the_shifts": "The blank only adds HfO₂ to HfO₂, which should shift nothing, yet its vacuum step lies 0.26 ± 0.05 V from that of the stack with no layer, for an unknown cause. So the zero of these shifts is unsure by about that much, and those from the blank were mostly more negative than the measured ones.", "threshold_shift_of_all_cells_V": {"mean": -0.406, "standard_error": 0.071, "cells": 128, "mean_from_the_stack_with_no_layer": -0.141}, "r2SCAN": {"vacuum_step_hafnia_less_silica_eV": -1.661, "slab_gap_eV": 3.861, "highest_filled_state_shares": {"O": 0.79, "Si": 0.0, "Hf": 0.01, "Eu": 0.2}, "lowest_empty_state_shares": {"O": 0.15, "Si": 0.0, "Hf": 0.84, "Eu": 0.01}, "threshold_shift_V": -0.338, "largest_force_left_eV_per_angstrom": 0.23, "dopants": {"Eu": {"effective_coordination_number": 5.44, "oxygen_bond_angstrom": 2.296, "share_of_its_oxygens_on_Si": 0.17, "share_of_its_oxygens_on_Hf": 0.77}}, "Si_O_Si_bridges": 45, "oxygens_on_one_Si": 6, "O_O_bonds": 0}, "HSE06_on_that_structure": {"slab_gap_eV": 4.908}, "structure_from_the_learned_potentials": {"cell_angstrom": [10.5, 10.5, 29.0], "elements": "O O O O Si O O Si O O O Si O O Si O O Si O O O O O O O O O O Si O Si O Si O O Si O Si O O O O Si O Si O O Si O O Si Si Si O O Si O O O O O Si Si O Si Si O Si Si Si O O O O O O O O O O O Hf Hf O Hf Hf O O O O O O O O O O O O O Hf O Hf O Hf O O O Hf O O O O Hf O O O O O Hf O Hf O Hf Hf Hf Hf Hf Hf Hf Hf O O O Hf Hf O O Hf O O O Hf O Hf Eu O O Eu O O O Eu O O O Eu O Eu Eu O O O Eu Eu", "tags": "10111101010011110011001101001001100010001001010101010111000000010100100111211111222121211122212122222212121112221111221211211111212212222222111211111111111111111111", "positions_angstrom": [[4.095, 8.403, 12.888], [8.316, 8.392, 5.245], [6.934, 4.65, 13.836], [0.268, 2.954, 11.921], [1.65, 2.715, 11.079], [9.173, 5.198, 12.055], [6.318, 6.711, 5.066], [4.589, 2.254, 11.547], [1.421, 1.264, 5.32], [5.964, 9.261, 9.94], [6.534, 1.057, 5.745], [5.37, 5.598, 5.758], [3.543, 9.888, 9.862], [2.155, 4.204, 10.632], [7.212, 8.77, 10.856], [1.226, 1.837, 9.788], [9.181, 1.003, 5.386], [1.27, 0.757, 8.617], [4.986, 1.612, 17.727], [8.132, 2.852, 12.286], [0.269, 9.429, 5.521], [5.67, 9.144, 5.553], [9.692, 7.775, 12.061], [3.086, 7.568, 8.596], [2.613, 5.385, 7.361], [7.331, 7.069, 11.138], [7.86, 4.992, 7.922], [8.038, 2.604, 7.103], [3.572, 4.936, 10.931], [3.978, 0.631, 5.521], [2.709, 4.539, 5.977], [9.381, 6.293, 9.715], [2.467, 8.722, 9.576], [3.137, 3.019, 6.274], [5.168, 0.045, 7.818], [8.206, 8.943, 8.145], [1.223, 9.679, 9.114], [0.126, 0.5, 5.904], [1.202, 4.577, 5.385], [2.591, 0.856, 7.69], [4.685, 3.85, 11.3], [9.595, 8.329, 7.567], [6.825, 8.054, 5.828], [4.25, 5.485, 9.581], [2.78, 1.459, 6.189], [5.105, 1.341, 10.29], [8.992, 4.563, 5.583], [8.976, 6.63, 11.249], [10.44, 6.802, 5.592], [5.609, 2.204, 12.803], [10.389, 5.257, 6.065], [2.788, 7.583, 12.384], [3.793, 6.082, 8.202], [2.952, 2.011, 11.823], [9.256, 3.722, 9.877], [6.918, 3.04, 13.398], [3.939, 5.173, 5.089], [8.042, 10.459, 7.58], [7.034, 8.044, 7.456], [0.086, 0.824, 7.516], [4.993, 6.322, 7.159], [9.786, 8.22, 5.951], [7.77, 4.099, 6.573], [8.393, 9.01, 9.754], [9.235, 4.966, 8.792], [4.978, 10.43, 9.438], [6.305, 4.276, 5.914], [5.329, 0.082, 6.195], [9.323, 3.658, 11.526], [7.97, 1.132, 6.468], [10.423, 5.112, 7.7], [1.794, 7.698, 13.658], [9.929, 6.905, 20.313], [7.306, 4.012, 19.17], [5.807, 6.979, 23.879], [9.996, 5.292, 18.213], [1.956, 3.479, 20.013], [7.594, 6.342, 16.934], [10.362, 10.461, 20.158], [7.351, 10.376, 19.916], [8.57, 1.728, 22.117], [1.85, 8.725, 23.506], [4.436, 10.476, 22.406], [2.572, 7.132, 16.574], [9.683, 3.478, 22.406], [5.846, 5.256, 19.802], [5.848, 5.222, 21.923], [5.324, 9.989, 15.929], [2.358, 1.312, 18.588], [4.672, 5.392, 18.211], [8.249, 6.974, 23.932], [2.997, 10.476, 23.93], [3.321, 5.226, 22.118], [9.897, 3.393, 20.127], [0.556, 6.978, 23.878], [9.0, 3.943, 16.2], [5.807, 3.475, 23.881], [0.599, 8.724, 21.921], [2.997, 3.475, 23.934], [1.849, 5.225, 23.506], [8.248, 10.475, 23.93], [7.102, 8.724, 23.507], [4.885, 8.515, 18.049], [1.85, 1.723, 23.506], [4.706, 10.404, 20.072], [0.598, 5.226, 21.92], [4.781, 3.499, 20.23], [0.82, 1.83, 19.803], [4.662, 7.051, 20.277], [3.32, 1.727, 22.117], [8.572, 8.725, 22.117], [8.569, 5.227, 22.116], [6.65, 8.363, 16.262], [7.198, 6.846, 19.948], [10.083, 6.295, 15.076], [10.253, 1.773, 18.009], [8.248, 3.477, 23.933], [5.848, 1.718, 21.924], [3.345, 7.0, 18.479], [0.597, 1.717, 21.922], [0.832, 5.178, 19.834], [7.627, 1.762, 17.85], [7.1, 1.724, 23.508], [6.086, 8.739, 19.794], [3.762, 10.385, 18.044], [0.789, 8.561, 19.832], [8.263, 5.542, 15.232], [8.676, 6.933, 18.603], [4.435, 3.477, 22.41], [8.902, 3.404, 18.108], [2.997, 6.975, 23.931], [5.848, 8.723, 21.923], [7.792, 7.613, 14.642], [9.686, 10.476, 22.405], [7.1, 5.225, 23.508], [3.32, 8.726, 22.116], [0.557, 3.478, 23.876], [4.435, 6.978, 22.407], [5.808, 10.477, 23.879], [0.556, 10.476, 23.878], [2.119, 5.268, 18.256], [6.507, 1.084, 16.238], [10.05, 8.426, 18.246], [9.686, 6.976, 22.404], [3.362, 3.424, 18.244], [6.994, 9.24, 12.351], [2.001, 3.352, 16.332], [1.155, 5.372, 16.32], [3.43, 6.059, 12.088], [7.083, 2.227, 14.785], [7.847, 10.118, 16.236], [3.382, 8.588, 15.146], [5.239, 7.422, 15.19], [1.954, 6.887, 20.053], [2.781, 10.385, 16.31], [8.825, 10.348, 18.284], [0.212, 10.21, 15.027], [6.07, 7.398, 13.164], [1.146, 1.235, 16.144], [7.446, 8.556, 18.182], [2.095, 8.029, 10.996], [2.426, 9.018, 18.824], [10.084, 8.358, 14.099], [6.197, 1.76, 19.699]]}, "structure_after_r2SCAN": {"cell_angstrom": [10.5, 10.5, 29.0], "elements": "O O O O Si O O Si O O O Si O O Si O O Si O O O O O O O O O O Si O Si O Si O O Si O Si O O O O Si O Si O O Si O O Si Si Si O O Si O O O O O Si Si O Si Si O Si Si Si O O O O O O O O O O O Hf Hf O Hf Hf O O O O O O O O O O O O O Hf O Hf O Hf O O O Hf O O O O Hf O O O O O Hf O Hf O Hf Hf Hf Hf Hf Hf Hf Hf O O O Hf Hf O O Hf O O O Hf O Hf Eu O O Eu O O O Eu O O O Eu O Eu Eu O O O Eu Eu", "tags": "10111101010011110011001101001001100010001001010101010111000000010100100111211111222121211122212122222212121112221111221211211111212212222222111211111111111111111111", "positions_angstrom": [[4.086, 8.278, 12.9], [8.316, 8.392, 5.245], [7.033, 4.115, 13.94], [0.284, 2.933, 11.898], [1.676, 2.681, 11.076], [9.044, 5.042, 12.034], [6.318, 6.711, 5.066], [4.616, 2.116, 11.527], [1.421, 1.264, 5.32], [5.928, 9.138, 9.926], [6.534, 1.057, 5.745], [5.37, 5.598, 5.758], [3.536, 9.847, 9.868], [2.231, 4.159, 10.665], [7.186, 8.646, 10.832], [1.23, 1.843, 9.774], [9.181, 1.003, 5.386], [1.27, 0.757, 8.617], [5.312, 1.012, 17.665], [8.157, 2.573, 12.136], [0.269, 9.429, 5.521], [5.67, 9.144, 5.553], [9.682, 7.626, 12.057], [3.099, 7.538, 8.634], [2.613, 5.385, 7.361], [7.33, 6.936, 11.024], [7.86, 4.992, 7.922], [8.038, 2.604, 7.103], [3.7, 4.812, 10.87], [3.978, 0.631, 5.521], [2.709, 4.539, 5.977], [9.454, 6.245, 9.737], [2.449, 8.691, 9.6], [3.137, 3.019, 6.274], [5.168, 0.045, 7.818], [8.206, 8.943, 8.145], [1.224, 9.674, 9.132], [0.126, 0.5, 5.904], [1.202, 4.577, 5.385], [2.591, 0.856, 7.69], [4.784, 3.708, 11.269], [9.595, 8.329, 7.567], [6.825, 8.054, 5.828], [4.309, 5.344, 9.493], [2.78, 1.459, 6.189], [5.145, 1.243, 10.263], [8.992, 4.563, 5.583], [8.95, 6.502, 11.247], [10.44, 6.802, 5.592], [5.594, 1.956, 12.798], [10.389, 5.257, 6.065], [2.835, 7.407, 12.342], [3.793, 6.082, 8.202], [2.971, 1.936, 11.788], [9.257, 3.671, 9.823], [7.02, 2.585, 13.353], [3.939, 5.173, 5.089], [8.042, 10.459, 7.58], [7.034, 8.044, 7.456], [0.086, 0.824, 7.516], [4.993, 6.322, 7.159], [9.786, 8.22, 5.951], [7.77, 4.099, 6.573], [8.366, 8.984, 9.758], [9.235, 4.966, 8.792], [4.982, 10.343, 9.422], [6.305, 4.276, 5.914], [5.329, 0.082, 6.195], [9.294, 3.521, 11.459], [7.97, 1.132, 6.468], [10.423, 5.112, 7.7], [1.845, 7.23, 13.607], [10.198, 6.319, 20.236], [7.584, 3.461, 19.055], [6.114, 6.38, 23.801], [10.242, 4.705, 18.135], [2.216, 2.932, 19.936], [7.768, 5.775, 16.9], [10.674, 9.868, 20.066], [7.675, 9.764, 19.821], [8.877, 1.128, 22.039], [2.157, 8.125, 23.427], [4.743, 9.877, 22.328], [2.79, 6.648, 16.593], [9.991, 2.879, 22.328], [6.138, 4.69, 19.738], [6.155, 4.623, 21.845], [5.559, 9.446, 15.885], [2.673, 0.744, 18.653], [4.964, 4.863, 18.152], [8.556, 6.375, 23.853], [3.304, 9.876, 23.852], [3.628, 4.627, 22.04], [10.165, 2.824, 20.084], [0.864, 6.378, 23.799], [9.169, 3.404, 16.107], [6.114, 2.876, 23.803], [0.906, 8.125, 21.842], [3.305, 2.876, 23.855], [2.156, 4.626, 23.427], [8.556, 9.876, 23.851], [7.409, 8.125, 23.428], [5.175, 7.952, 18.008], [2.157, 1.124, 23.427], [5.026, 9.806, 20.039], [0.905, 4.627, 21.841], [5.08, 2.949, 20.174], [1.095, 1.277, 19.769], [4.955, 6.464, 20.215], [3.628, 1.128, 22.039], [8.879, 8.126, 22.038], [8.876, 4.627, 22.037], [6.768, 7.784, 16.238], [7.486, 6.267, 19.884], [10.209, 5.819, 15.047], [10.558, 1.278, 17.968], [8.555, 2.878, 23.855], [6.155, 1.118, 21.845], [3.609, 6.436, 18.456], [0.904, 1.117, 21.843], [1.092, 4.604, 19.757], [7.946, 1.189, 17.677], [7.407, 1.124, 23.429], [6.402, 8.145, 19.732], [4.057, 9.844, 18.096], [1.068, 7.965, 19.767], [8.411, 5.037, 15.186], [8.942, 6.339, 18.52], [4.742, 2.878, 22.331], [9.168, 2.849, 17.988], [3.305, 6.376, 23.853], [6.156, 8.124, 21.845], [7.837, 7.045, 14.581], [9.993, 9.877, 22.326], [7.408, 4.626, 23.429], [3.628, 8.126, 22.038], [0.864, 2.878, 23.797], [4.743, 6.378, 22.328], [6.115, 9.877, 23.801], [0.864, 9.877, 23.799], [2.377, 4.736, 18.195], [6.788, 0.486, 16.111], [10.36, 7.776, 18.156], [9.993, 6.377, 22.326], [3.671, 2.885, 18.151], [6.976, 9.026, 12.354], [2.34, 2.88, 16.203], [1.422, 4.907, 16.189], [3.669, 5.985, 11.985], [7.313, 1.566, 14.583], [8.083, 9.47, 16.075], [3.42, 8.208, 15.139], [5.292, 6.953, 15.153], [2.227, 6.307, 20.01], [3.099, 9.999, 16.376], [9.149, 9.75, 18.129], [0.57, 9.684, 15.049], [6.041, 7.093, 13.084], [1.425, 0.809, 16.144], [7.727, 7.963, 18.104], [2.111, 7.944, 11.005], [2.719, 8.446, 18.805], [10.102, 7.954, 14.159], [6.553, 1.214, 19.614]]}, "run_times": ["melt and quench of 2 cells with the learned potential PET-MAD, 64 runs (164 atoms): 2,331 to 5,099 s each on 4 vCPUs (AMD EPYC, Intel Xeon).", "r²SCAN relaxation in VASP, 128 runs (164 atoms): 930 to 4,250 s each on 16 vCPUs (AMD EPYC, Intel Xeon).", "HSE06 single point in VASP, 4 runs (164 atoms): 1,273 to 1,551 s each on 16 vCPUs (AMD EPYC)."]}